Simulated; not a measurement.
{"formula": "Ta2N3", "space_group": "Pnma", "property": "optical response and colour of a metal", "method": {"name": "r²SCAN", "program": "dft", "known_error": "In our tests on 21 metals, its reflectance near 633 nm missed the measured one by 4 percentage points in the median, but by 19 to 28 in copper, TiN and AuAl₂, and in an earlier test by 38 in VN."}, "notes": ["The spectrum is that of independent particles, without local fields or spin–orbit coupling. The free electrons' damping isn't calculated, but taken as 0.1 eV. The transitions between bands are smeared by 0.1 eV, and their lifetimes, which would smooth peaks and dips, are left out.", "A reflectance is a flat surface's at normal incidence, and the colour is that of its mirror reflection in daylight. They and ε are means over polarisations. The film is free-standing and has that mean ε, and the sunlight is AM1.5G. The sphere is far smaller than the wavelength, and a value for a range is a mean over photon energy.", "The lowest plasmon is taken as the first energy at which ε₁ rises through zero with an ε₂ under 2, or under 5 if that zero is sharp. The strongest peak of energy loss can lie far higher."], "values": {"unscreened_plasma_energy_of_free_electrons_eV": 2.66, "least_unscreened_plasma_energy_over_polarisations_eV": 1.79, "polarisation_of_plasmon_and_onset": "along b", "lowest_plasmon_eV": 0.85, "interband_onset_eV": null, "width_of_clear_window_above_plasmon_eV": 0.0, "reflectance_percent": {"450 nm": 37, "550 nm": 35, "633 nm": 34, "650 nm": 35}, "permittivity_at_633_nm": {"ε1": 11, "ε2": 7.0}, "interband_ε2": {"0.5 eV": 8.5, "0.75 eV": 6.3, "1 eV": 2.3, "1.25 eV": 2.0, "1.5 eV": 10, "2 eV": 6.8, "3 eV": 10, "5 eV": 8.2}, "colour_CIELAB": {"L*": 66, "a*": 1, "b*": -3, "C*": 3}, "sunlight_absorbed_by_an_opaque_piece_percent": 64, "daylight_through_a_10_nm_film_percent": 44, "width_of_hyperbolic_range_eV": 0.0, "absorption_of_a_small_sphere_in_water_um2_per_um3": {"400 to 700 nm": 7.8, "700 to 1350 nm": 3.1}, "mean_interband_ε2_from_800_to_2500_nm": 5.2}, "structure": {"cell": {"a": 8.19, "b": 2.981, "c": 8.148}, "sites": [["Ta", "4c", 0.021, 0.25, 0.1869], ["Ta", "4c", 0.1939, 0.25, 0.5051], ["N", "4c", 0.121, 0.25, 0.9515], ["N", "4c", 0.2803, 0.25, 0.1998], ["N", "4c", 0.4535, 0.25, 0.8747]], "relaxed_in": "r²SCAN", "starting_structure": "a calculated one from the Materials Cloud three-dimensional crystals database, as copied in the data set Massive Atomic Diversity"}, "ground_state": {"method": "r²SCAN", "program": "dft", "energy_above_hull_meV_per_atom": 55, "magnetic_order": "none"}, "notes_on_the_results": {"notes": ["The free electrons' plasma energy is 2.66 eV (2.6 along a, 3.4 along b and 1.8 along c). The plasmon is given for light polarised along b, where the crystal conducts best. With the transitions between bands, the lowest plasmon lies at 0.85 eV, where that polarisation's ε₁ rises through zero and ε₂, with the free electrons' part, is 3.8. With such a loss a zero counts only if its width is under a fifth of its energy, and this one's is 0.16 eV, which depends on the assumed damping. By axis, the lowest plasmons are: none under 8 eV (a zero at 0.85 eV is too damped) along a, 0.85 eV along b and none under 8 eV (a zero at 0.42 eV is too damped) along c.", "Up to 8 eV, the mean ε₂ of the transitions between bands has local peaks of 11 at 1.6 eV, 10 at 3.0 eV and 13 at 7.5 eV. For light polarised along b, the ε₂ of the transitions between bands is already over 1 at 0.3 eV, the lowest energy that is looked at, so no onset is given. It is over 1 at the plasmon, so no clear window, in which it would stay under 1, opens there.", "At 633 nm, depending on the polarisation, it reflects 35% along a, 35% along b and 33% along c, a contrast of 2 points.", "Between 0.5 and 5 eV, a small sphere of it in water absorbs with its most prominent peak at 0.80 eV, where its cross-section for each volume is 10 μm² per μm³ and ε is −2.3 + 4.5i for the polarisation that absorbs most. By 5 eV that cross-section has risen further, to 24. The sphere's plasmon needs ε₁ near −3.5 and a small ε₂.", "From 0.43 eV to 0.84 eV, ε₁ is negative for one polarisation and positive for another, and that is the widest of several such stretches. But to count as hyperbolic it has to be larger in size than ε₂ in both, and no such range is 0.05 eV wide. Within that stretch it comes nearest at 0.77 eV, where ε is −0.71 + 8.6i along a, −4.0 + 5.1i along b and 6.4 + 8.9i along c."]}, "run_times": {"this_property": ["r²SCAN single point with independent-particle optics (20 atoms, 288 k-points, 108 empty bands): 25 min on 16 vCPUs (AMD EPYC)."]}}